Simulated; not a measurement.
{"formula": "Sc4SnTe4", "space_group": "C2/m", "property": "band gap", "method": {"name": "HSE06, without phonons or spin–orbit coupling, but for the values that name the coupling", "program": "dft", "known_error": "In our tests HSE06 closed several narrow gaps, of up to 0.3 eV, and an optical one of 0.75 eV. A zero can also be false where the real crystal has a lower symmetry."}, "notes": ["The calculation keeps the crystal's symmetry, so it could miss a gap that needs orbitals or charges to order, or atoms to pair."], "values": {"band_gap_eV": 0.0, "band_gap_with_spin_orbit_eV": 0.0}, "structure": {"cell": {"a": 13.819, "b": 4.119, "c": 10.163, "beta": 120.09}, "sites": [["Sc", "4i", 0.1973, 0, 0.3013], ["Sc", "4i", 0.4034, 0, 0.0989], ["Sn", "2a", 0, 0, 0], ["Te", "4i", 0.1978, 0, 0.7984], ["Te", "4i", 0.3989, 0, 0.5986]], "relaxed_in": "r²SCAN+rVV10", "starting_structure": "a calculated one from the Alexandria database"}, "ground_state": {"method": "r²SCAN+rVV10", "program": "dft", "energy_above_hull_meV_per_atom": 24, "band_gap_eV": 0.0, "band_gap_with_spin_orbit_eV": 0.0, "magnetic_order": "none"}, "notes_on_the_results": {"notes": ["The valence and conduction bands overlap, by at least 0.54 eV.", "When HSE06 is made self-consistent with spin–orbit coupling, any gap is still under 0.05 eV."]}, "run_times": {"this_property": ["HSE06 single point with band energies (9 atoms, 81 k-points, bands at 5 k-points): 38 s on 16 vCPUs (AMD EPYC).", "HSE06+SOC single point with band energies (9 atoms, 81 k-points, bands at 2 k-points): 3.2 min on 32 vCPUs (AMD EPYC).", "Together these used 1.9 vCPU-hours."]}}